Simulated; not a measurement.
{"formula": "WMoSe4", "space_group": "P-3m1", "property": "spin–orbit splittings at the band edges", "method": {"name": "r²SCAN with spin–orbit coupling", "program": "dft", "known_error": "In our tests on 11 semiconductors with no atom heavier than tellurium, r²SCAN's split-off energies were typically 5% under the measured ones (in Carrier and Wei, arXiv:cond-mat/0403409), while its gaps are usually too narrow, and its spin splittings have had only one test against measurement (Sakano et al., arXiv:1205.3005)."}, "notes": ["The bands, and so the gap, were made self-consistent with spin–orbit coupling, with no atom moved.", "The crystal has an inversion, which with time reversal keeps every level twofold, so no band's spins are split.", "Coordinates of k are in the reciprocal axes of the conventional cell."], "caution": "The crystal's structure or ground state is in some doubt; see the notes after the results.", "values": {"r²SCAN_gap_without_the_coupling_eV": 1.01, "r²SCAN_gap_with_the_coupling_eV": 0.96, "valence_top_at": "Γ", "conduction_bottom_at": "near k = (0.18, 0.18, 0)", "valence_spin_splitting_meV": 0, "valence_spin_splitting_coefficient_α_eV_Å": 0, "conduction_spin_splitting_meV": 0, "conduction_spin_splitting_coefficient_α_eV_Å": 0}, "measured": ["Measured on Mo0.5W0.5Se2 (monolayer, P63/mmc): optical gap 1.57 eV (monolayer, 300 K, photoluminescence).", "Measured on Mo0.5W0.5Se2 (monolayer, P63/mmc): optical gap 1.63 eV (monolayer, 12 K, photoluminescence).", "Measured on Mo0.5W0.5Se2 (monolayer, P63/mmc): optical gap 1.65 eV (monolayer, 12 K, photoluminescence)."], "structure": {"cell": {"a": 3.303, "c": 26.241}, "sites": [["W", "2d", "1/3", "2/3", 0.1252], ["Mo", "2d", "1/3", "2/3", 0.6247], ["Se", "2d", "1/3", "2/3", 0.3121], ["Se", "2d", "1/3", "2/3", 0.4384], ["Se", "2d", "1/3", "2/3", 0.8113], ["Se", "2d", "1/3", "2/3", 0.9382]], "relaxed_in": "r²SCAN+rVV10", "starting_structure": "a calculated one from the Alexandria database"}, "ground_state": {"method": "r²SCAN+rVV10", "program": "dft", "energy_above_hull_meV_per_atom": 1, "magnetic_order": "none"}, "notes_on_the_results": {"notes": ["Without the coupling, the valence edge at Γ has three levels within 260 meV. With it, the second pair of levels there lies 251 meV lower than the first, and the third 288 meV lower. The closest fit to one threefold level has a split-off energy of 66 meV. That doesn't count as a value, since the fit misses one of the levels by 9.2 meV.", "Without the coupling, the conduction edge isn't a threefold level that lies clear of the other bands, so it gets no split-off energy.", "The remaining notes are on the crystal's structure and ground state.", "At its size, the gap in r²SCAN+rVV10 is typically 20 to 40% too narrow, by our tests, and can be under half the real one."]}, "run_times": {"this_property": ["r²SCAN single point, 2 runs (12 atoms): 7 s (49 k-points) and 12 s (225 k-points) on 4 vCPUs (AMD EPYC).", "r²SCAN single point with band energies, 2 runs (12 atoms, 49 k-points): 10 s (bands at 20 k-points) and 14 s (bands at 47 k-points) on 4 vCPUs (AMD EPYC).", "r²SCAN+SOC single point with band energies (12 atoms, 49 k-points, with a search for the band edges over many further k-points): 10 s on 16 vCPUs (AMD EPYC).", "Together these used 5.5 vCPU-minutes."]}}